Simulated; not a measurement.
{"material": "amorphous Al₇₅Si₁₆Y₉ oxynitride with 39% N", "family": "silicate glasses and oxynitrides", "design": {"base": "Al", "second": "Si", "second_percent": 16, "third": "Y", "third_percent": 9, "fourth": null, "fourth_percent": 0, "nitrogen": 39}, "nominal_atomic_percent": {"Al": 32.3, "N": 22.21, "O": 34.73, "Si": 6.89, "Y": 3.88}, "method": "One cell of this glass, which learned potentials quenched from the melt and DFT then relaxed. One cell's values scatter about the glass's. Springs kept the hot anions from pairing. So fast a quench leaves more disorder than a real glass has, and the composition may really crystallise or unmix. VASP then calculated the cells in r²SCAN+rVV10 at one k-point, without spin. A cell counts as relaxed if no force is over 0.15 eV/Å. A learned potential proposes how the ions follow a strain or a field, and directions in which it slides are pinned. That can leave one cell's modulus a fifth too high. The moduli are Voigt's averages, an upper bound. Neighbours are counted within 1.32 times the cation's usual distance to its three nearest anions, and their means are over the cations. The mean bond length averages each kind of bond's median. The formation energy is from the elements' crystals and molecules, whose runs had their own cutoff and k-meshes, with no correction. The electrons' responses are plain r²SCAN's. The spectrum is of independent electrons on a finer mesh, with the empty bands raised by HSE06's shift. Tauc's line is fitted where α is 30,000 to 200,000 per cm, and no gap is given where it ends well below the cells' lowest transitions. The index is at 633 nm, from ε∞ in a finite field, with that spectrum's dispersion.", "check_against_measurements": {"summary": "Against measurements on dense films and bulk glasses of oxides and oxynitrides, this method's mean error, and its root-mean-square error in a change, were: density 1% low and 5% (45 cases); Young's modulus 18% low and 21% (29 cases); index 1% high and 3% (34 cases); dielectric constant κ 3% low and 37% (76 cases); Tauc gap 13% low and 23% (31 cases, and 1 with no value). Over amorphous materials of all sorts, they were 1% high and 2% for 50 bond lengths, and 1% high and 13% for 53 coordination numbers. No formation energy or thermal conductivity was compared.", "properties": {"density": {"bar": "met", "least_change_taken_as_resolved": "12%"}, "Young's modulus": {"bar": "missed, with an error in a change of 21% (23% among films), against a bar of 11% and 64% for predicting no change", "least_change_taken_as_resolved": "26%"}, "refractive index": {"bar": "missed, with an error in a change of 4.1% among films, against a bar of 3.5% and 19% for predicting no change", "least_change_taken_as_resolved": "7%"}, "dielectric constant κ": {"bar": "missed, with an error in a change of 37% (45% among films), against a bar of 15% and 90% for predicting no change", "least_change_taken_as_resolved": "45%"}, "Tauc gap": {"bar": "missed, with an error in a change of 23%, against a bar of 9% and 39% for predicting no change", "least_change_taken_as_resolved": "26%"}, "mean bond length": {"bar": "missed, with an error in a change of 2.7% among films, against a bar of 2% and 22% for predicting no change", "least_change_taken_as_resolved": "4%"}, "mean coordination number": {"bar": "missed, with an error in a change of 13% (15% among films), against a bar of 10% and 69% for predicting no change", "least_change_taken_as_resolved": "17%"}}}, "atoms_in_the_cell": {"Al": 32, "N": 22, "O": 35, "Si": 7, "Y": 4}, "density_g_per_cm3": 3.27, "youngs_modulus_gpa": 175.377, "mean_coordination": 4.442, "mean_bond_length_angstrom": 1.887, "formation_energy_ev_per_atom": -2.439, "static_dielectric_constant": 9.642, "refractive_index": 1.855, "tauc_gap_ev": 4.677, "bulk_modulus_gpa": 136.796, "shear_modulus_gpa": 68.17, "electronic_dielectric_constant": 3.353, "hse06_gap_between_levels_at_gamma_ev": 3.576, "failures": [], "structure_from_the_learned_potential": {"cubic_cell_side_angstrom": 10.507, "positions_angstrom": {"Al": [[8.561, 4.718, 2.393], [3.47, 2.446, 4.537], [8.468, 7.944, 2.974], [8.563, 0.503, 2.944], [1.386, 6.911, 5.121], [10.216, 1.378, 7.078], [1.286, 7.513, 9.688], [5.712, 9.147, 2.445], [0.567, 6.596, 1.781], [3.284, 5.419, 3.878], [2.074, 10.264, 8.693], [0.757, 9.331, 2.098], [10.182, 4.545, 0.078], [5.013, 9.586, 7.252], [5.864, 3.721, 3.866], [2.787, 9.703, 5.445], [0.609, 4.168, 3.43], [1.606, 3.839, 6.052], [3.22, 7.847, 1.874], [10.401, 8.627, 7.445], [4.262, 8.419, 9.745], [6.041, 5.205, 5.968], [1.157, 1.758, 1.197], [3.044, 2.01, 7.628], [9.868, 10.215, 9.861], [1.024, 3.075, 8.799], [4.887, 7.32, 4.948], [7.358, 10.402, 0.71], [7.923, 10.162, 8.026], [4.186, 0.903, 10.392], [0.826, 1.294, 4.154], [7.294, 7.963, 9.015]], "N": [[2.492, 9.197, 2.887], [8.951, 8.009, 4.819], [5.413, 4.739, 10.459], [7.505, 9.475, 2.389], [2.274, 3.931, 4.351], [8.916, 2.707, 6.656], [10.278, 10.315, 3.594], [1.3, 1.376, 8.211], [2.619, 0.806, 4.307], [5.069, 5.334, 4.351], [7.357, 3.612, 8.784], [2.314, 3.79, 7.726], [5.427, 5.026, 7.67], [1.066, 8.642, 5.703], [0.632, 9.18, 9.01], [3.331, 9.95, 9.912], [10.132, 4.32, 8.555], [8.448, 8.361, 7.489], [8.685, 5.661, 6.879], [6.845, 3.624, 5.396], [8.091, 9.472, 9.861], [5.588, 8.447, 8.53]], "O": [[3.4, 6.114, 2.225], [4.226, 2.056, 8.988], [9.217, 0.809, 8.544], [5.349, 7.766, 3.353], [5.897, 0.837, 0.303], [7.889, 6.367, 2.502], [1.651, 7.919, 0.988], [9.809, 10.29, 6.31], [3.124, 6.764, 5.097], [3.217, 10.355, 7.178], [4.826, 0.056, 2.715], [0.638, 2.397, 2.766], [8.608, 4.147, 0.674], [4.67, 2.644, 3.348], [4.457, 8.942, 5.644], [0.462, 6.122, 10.493], [2.885, 1.249, 1.455], [6.555, 6.962, 5.825], [0.346, 0.173, 0.851], [0.708, 2.224, 5.675], [6.893, 3.992, 2.481], [9.319, 4.033, 4.039], [0.479, 6.97, 8.008], [8.263, 1.629, 4.22], [10.026, 8.014, 2.126], [0.74, 5.434, 6.084], [0.895, 3.111, 0.064], [10.428, 4.897, 1.959], [6.423, 0.268, 7.263], [1.063, 6.21, 3.542], [4.82, 8.155, 0.991], [7.387, 6.32, 9.501], [8.308, 1.264, 1.351], [4.071, 2.311, 6.201], [3.015, 7.132, 9.38]], "Si": [[8.613, 3.978, 7.742], [6.428, 5.061, 9.101], [8.394, 3.004, 5.054], [10.298, 5.648, 7.437], [3.246, 0.205, 2.791], [10.104, 9.304, 4.983], [8.142, 7.266, 6.194]], "Y": [[5.696, 5.972, 1.892], [3.681, 5.071, 8.987], [6.856, 2.908, 0.507], [6.033, 2.454, 7.263]]}}, "structure_relaxed_by_dft": {"cubic_cell_side_angstrom": 10.506, "positions_angstrom": {"Al": [[8.56, 4.711, 2.391], [3.472, 2.45, 4.535], [8.464, 7.945, 2.968], [8.567, 0.505, 2.939], [1.391, 6.9, 5.121], [10.206, 1.376, 7.082], [1.291, 7.512, 9.688], [5.712, 9.144, 2.447], [0.564, 6.598, 1.779], [3.288, 5.42, 3.872], [2.067, 10.262, 8.691], [0.768, 9.326, 2.087], [10.183, 4.543, 0.083], [5.004, 9.587, 7.254], [5.859, 3.733, 3.87], [2.789, 9.694, 5.428], [0.611, 4.178, 3.431], [1.595, 3.829, 6.045], [3.225, 7.843, 1.869], [10.39, 8.633, 7.445], [4.268, 8.414, 9.734], [6.04, 5.205, 5.976], [1.16, 1.767, 1.192], [3.037, 1.988, 7.614], [9.858, 10.217, 9.866], [1.032, 3.079, 8.798], [4.888, 7.312, 4.949], [7.355, 10.397, 0.711], [7.899, 10.153, 8.036], [4.18, 0.9, 10.387], [0.823, 1.304, 4.152], [7.296, 7.958, 9.021]], "N": [[2.5, 9.195, 2.895], [8.939, 8.024, 4.816], [5.406, 4.73, 10.466], [7.506, 9.476, 2.391], [2.277, 3.931, 4.35], [8.918, 2.711, 6.659], [10.285, 10.315, 3.585], [1.29, 1.376, 8.214], [2.618, 0.812, 4.302], [5.069, 5.341, 4.364], [7.353, 3.615, 8.785], [2.314, 3.781, 7.712], [5.424, 5.035, 7.678], [1.066, 8.635, 5.691], [0.625, 9.177, 9.019], [3.331, 9.939, 9.902], [10.134, 4.326, 8.562], [8.441, 8.366, 7.489], [8.688, 5.669, 6.887], [6.846, 3.63, 5.399], [8.095, 9.458, 9.87], [5.595, 8.439, 8.522]], "O": [[3.41, 6.108, 2.219], [4.208, 2.059, 8.989], [9.204, 0.794, 8.537], [5.344, 7.766, 3.353], [5.892, 0.829, 0.302], [7.893, 6.365, 2.498], [1.652, 7.916, 0.988], [9.832, 10.287, 6.306], [3.127, 6.763, 5.098], [3.204, 10.371, 7.167], [4.834, 0.057, 2.737], [0.644, 2.405, 2.762], [8.608, 4.135, 0.675], [4.662, 2.663, 3.338], [4.453, 8.935, 5.65], [0.453, 6.127, 10.49], [2.89, 1.248, 1.449], [6.558, 6.955, 5.819], [0.355, 0.178, 0.847], [0.704, 2.221, 5.676], [6.892, 3.993, 2.487], [9.315, 4.037, 4.035], [0.486, 6.975, 8.005], [8.273, 1.632, 4.215], [10.028, 8.018, 2.129], [0.736, 5.431, 6.078], [0.914, 3.126, 0.067], [10.421, 4.899, 1.957], [6.41, 0.268, 7.261], [1.075, 6.203, 3.534], [4.825, 8.16, 0.987], [7.377, 6.319, 9.527], [8.317, 1.257, 1.341], [4.069, 2.307, 6.194], [3.021, 7.123, 9.372]], "Si": [[8.612, 3.982, 7.744], [6.42, 5.059, 9.113], [8.392, 3.004, 5.06], [10.303, 5.65, 7.442], [3.251, 0.207, 2.795], [10.108, 9.305, 4.974], [8.142, 7.272, 6.196]], "Y": [[5.71, 5.975, 1.873], [3.673, 5.046, 8.996], [6.849, 2.905, 0.513], [6.027, 2.453, 7.273]]}}, "run_times": ["melt and quench on the learned potential PET-MAD-S 1.6 (with VASP's single points, to correct its pressure), 6 runs (100 to 102 atoms): 2,641 to 2,952 s each on 4 vCPUs (Intel Xeon).", "r²SCAN+rVV10 relaxation in VASP, 6 runs (100 to 102 atoms): 258 to 448 s each on 16 vCPUs (AMD EPYC, Intel Xeon).", "r²SCAN response to a field in VASP, 4 runs (100 to 102 atoms): 527 to 1,094 s each on 16 vCPUs (AMD EPYC, Intel Xeon).", "r²SCAN+rVV10 force constants in VASP, 4 runs (100 to 102 atoms): 443 to 618 s each on 16 vCPUs (AMD EPYC).", "r²SCAN+rVV10 elastic constants in VASP, 6 runs (100 to 102 atoms): 582 to 890 s each on 16 vCPUs (AMD EPYC, Intel Xeon).", "HSE06 levels in VASP, 4 runs (100 to 102 atoms): 119 to 194 s each on 16 vCPUs (AMD EPYC).", "r²SCAN optical spectrum in VASP, 4 runs (100 to 102 atoms): 435 to 750 s each on 16 vCPUs (AMD EPYC, Intel Xeon)."]}